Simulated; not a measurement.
{"subject": "A step of wet etching: the Ti–N bond of TiF₃–NH₂, attacked in water by HF with H₃O⁺, with 3 further water molecules", "context": "The cluster is a free molecule that stands for one site of the oxidised surface of a nitride of Ti, with no lattice to hold it. A metal starts with at most four neighbours here, fewer than it has in many solids, and so may react far more easily than its film. Its levels include its uptake of water, which is taken to be fast, so they aren't like for like with a nonmetal's. It can take up only the case's own few waters, which it shares with any second metal, so it may still have too few. The etchant is met in acidified HF. Clusters and etchants are crossed systematically, so this needn't be a workable etch, and one step's rate isn't a film's etch rate.", "cluster_smiles": "[F][Ti:1]([F])([F])[NH2:2]", "etchant_smiles": "[FH:3].[OH3+]", "numbered_atoms": "1 is the centre, 2 leaves it, and 3 or an atom like it attacks. Protons on N, O, S and halogens are free to move, so the names are of the starting forms.", "total_charge": 1, "method": {"search": "A learned potential (OrbMol-v2), with a correction for the solvent that we fitted to DFT, searched at random for the complexes, intermediates and saddles, with protons passing directly or by way of the other molecules. It kept only paths on which the named etchant breaks the named bond, though a water may bind the centre too, and which leave the cluster's other bonds whole. So an attack by another of the molecules, on another bond or on a capping group may be faster. Most of that search ran on a quicker network that we taught to copy the potential, which then refined the lowest. A second search tried more of the waters on each metal, and other ways of sharing them and their protons, at the minima and saddles of the likelier paths, and a third did so again at those that then seemed to decide the barrier. DFT converged those that seemed clearly lower, and ωB97M-V chose among them. B3LYP-D4 binds each of a metal's ligands about 10 kJ/mol more weakly than ωB97M-V. That, and its liking for H₃O⁺, were then allowed for in choosing those forms, the paths and the side wells. All structures are closed shells, so no path by way of radicals, or of the solid's own electrons and holes, was searched.", "structures_and_vibrations": "B3LYP-D4 in PySCF, in a C-PCM continuum of water with SMD's radii (but at least 2 Å for metals), then converged the lowest candidates, followed each saddle downhill to both its ends by relaxations in short steps, and gave the vibrations, by differences of its forces. Its basis is def2-SVP on H to F, and def2-TZVP on heavier atoms without the main groups' f functions, with diffuse functions on N, chalcogens and halogens. Every structure, vibration and energy here is from DFT or beyond. ", "energies": "Final energies are single points by PySCF, in the def2-TZVPD basis with density fitting, in SMD's continuum of water at 25 °C, with SMD18's radii for Br and I and at least 2 Å for each metal. Elements past Kr have def2's scalar-relativistic core potentials, and there is no other relativity, no spin–orbit coupling and no counterpoise correction. The second continuum is C-PCM, with 1.2 times the van der Waals radii (1.32 Å for H, and at least 2.4 Å for metals) and no surface tensions. The values in a vacuum are on the same structures. There most ions with two or more negative charges don't bind their last electrons, which only the basis holds in. CCSD(T) is a composite estimate of its basis limit in a vacuum, with ωB97M-V's solvation energy added: Hartree–Fock in quadruple zeta, MP2's correlation extrapolated from triple and quadruple zeta (both by PySCF), and Psi4's DLPNO-CCSD(T) less its local MP2 in triple zeta, with its normal cut-offs, but for a tight one on pairs and looser ones on triples. The bases are jun-cc-pV(n+d)Z for H, B to F and Al to Cl, cc-pwCVnZ for the d block, and aug-cc-pwCVnZ less its highest diffuse shell for the heavier p block, with core potentials from Cu on. The d block's outer cores and the heavier p block's d shells are correlated, and other cores are frozen. On 14 small reactions of ours, the local approximation was 0.014 eV (0.6% of their mean size) from canonical CCSD(T) on average, and at most 0.04 eV (3%), and bound every complex a little too weakly.", "charges_and_bond_orders": "Charges, Wiberg's bond orders (both in intrinsic atomic orbitals) and frontier levels are ωB97M-V's in SMD. Atoms are numbered by their lines in that point's own structure, and angles are in degrees.", "free_energies": "A free energy adds to each method's energy the zero-point and thermal terms of a rigid rotor and harmonic oscillator, with Grimme's free-rotor entropy for soft modes, at 1 mol/L. Each state is the lowest arrangement that was found for it, with no symmetry number or entropy of conformers, so values are for one bond. Changes of conformer and of hydrogen bonds, the moves of protons away from an intermediate's centre or within the reactants' and products' complexes, and a metal's uptake of water are all taken to be fast.", "barriers_and_rates": "The barrier is the largest rise in free energy along the path, from the separate reactants, their complex, or any intermediate that is reached before that rise's top. B3LYP-D4, with estimated thermal terms, judges which minima off the path are so reached. But where such a minimum seemed deep enough to raise the barrier, and its way in lay within about 30 kJ/mol of that top, ωB97M-V at 25 °C settles it for all methods. Every method's barrier is along the path that is lowest by ωB97M-V, which needn't be its own lowest. Rates are Eyring's, with no tunnelling or recrossing. The continuum is that of pure water at 25 °C at every temperature, which is a rough stand-in for a hot or concentrated bath, and its own entropy is counted in the energy. Bringing molecules together costs a gas's entropy here, so a barrier from the separate reactants probably grows too fast with temperature, by roughly 15 kJ/mol in 100 K, and these rates give no reliable activation energy."}, "known_errors": "These calculations missed their check against measurements, in every method. On 31 measured rates of molecules in water, ωB97M-V's barriers are 13 kJ/mol (17%) off on average, which is over a hundredfold in rate. It orders 49 of 53 clearly different pairs of molecules' rates rightly, but its differences are about as far off as the measured ones are large. Against 19 etch rates of Si, Ge and their compounds, each taken as one site's barrier, it's 27 kJ/mol (30%) off, and orders only 16 of 21 clear pairs rightly, so it doesn't predict selectivities. Its 22 activation energies are 30 kJ/mol (51%) too low on average. No molecule tested an oxidation, fluoride's attack on Si, or any bond of Si or Ge but Si–O, and nothing tested HfO₂, ZrO₂, a low-k film or any III–V compound but AlN. For metals, ωB97M-V's barriers are 15 kJ/mol (29%) too low on average for eight exchanges on dissolved Al and Ga. Against nine etch rates of metals' oxides they are 44 (54%) too low, and order only 8 of 14 clear pairs rightly. In our own tests, three new searches in place of the one, with an earlier and less thorough way of following them up, moved 102 barriers by 4 kJ/mol (6%) on average, 13 of them by over 10, and by at most 26. Converging and vibrating the structures again in a triple-zeta basis on every atom moved 21 smaller cases' barriers by 1.2 kJ/mol (1.4%) on average, and by at most 4. The forces leave out the grid's response. Adding it, on a finer grid, moved 34 structures' free energies by 0.3 kJ/mol on average (0.4% of a typical barrier), and by at most 3.", "separate_reactants": {"about": "The zero of every level is the cluster alone at 1 mol/L, and the etchant together with its waters at 1 mol/L, each in the continuum. That leaves out the coming together of HF and H₃O⁺ from a dilute bath, whose free energy is +21 kJ/mol by ωB97M-V at 1 mol/L, from three waters round each. Its metal has taken up no more water there, so the other levels include any that it then binds.", "cluster": {"centre": "Ti2", "centre's_charge": 1.67, "centre's_neighbours": [{"atoms": "Ti2–N1", "group": "NH₂, which leaves", "length_ang": 1.842, "bond_order": 1.2, "charge": -0.86, "hydrogen_bonds_accepted": 0}, {"atoms": "Ti2–F3", "group": "F", "length_ang": 1.781, "bond_order": 0.84, "charge": -0.48, "hydrogen_bonds_accepted": 0, "angle_from_the_leaving_atom": 108}, {"atoms": "Ti2–F4", "group": "F", "length_ang": 1.782, "bond_order": 0.84, "charge": -0.48, "hydrogen_bonds_accepted": 0, "angle_from_the_leaving_atom": 108}, {"atoms": "Ti2–F5", "group": "F", "length_ang": 1.799, "bond_order": 0.78, "charge": -0.51, "hydrogen_bonds_accepted": 0, "angle_from_the_leaving_atom": 109}], "highest_filled_eV": -10.51, "lowest_empty_eV": 0.064}, "etchant_with_its_waters": {"molecules": "HF + H₃O⁺ + 3 H₂O", "highest_filled_eV": -12.274, "imaginary_modes_counted_as_real_per_cm": ["30i"]}}, "mechanism": "binding first: the metal takes a new group, beside its waters or in place of one, and the bond breaks afterwards", "lowest_path_found": [{"point": "the reactants' complex", "molecules": "TiH₇NO₂F₃⁺ + HF + 2 H₂O", "free_energy_at_25_C_kJ_per_mol": {"ωB97M-V": -100.2, "PBE0-D3(BJ)": -85.6, "r²SCAN-D4": -96.5, "LC-ωPBE-D3(BJ)": -97.0, "ωB97M-V in C-PCM": -104.1}, "energy_without_thermal_terms_by_ωB97M-V_kJ_per_mol": -176.2, "centre": "Ti2", "centre's_charge": 1.66, "centre's_neighbours": [{"atoms": "Ti2–N5", "group": "NH₃, which leaves", "length_ang": 2.193, "bond_order": 0.39, "charge": -0.79, "hydrogen_bonds_accepted": 0}, {"atoms": "Ti2–F1", "group": "F", "length_ang": 1.791, "bond_order": 0.85, "charge": -0.46, "hydrogen_bonds_accepted": 0, "angle_from_the_leaving_atom": 86}, {"atoms": "Ti2–F3", "group": "F", "length_ang": 1.802, "bond_order": 0.82, "charge": -0.47, "hydrogen_bonds_accepted": 0, "angle_from_the_leaving_atom": 166}, {"atoms": "Ti2–F4", "group": "F", "length_ang": 1.791, "bond_order": 0.85, "charge": -0.46, "hydrogen_bonds_accepted": 0, "angle_from_the_leaving_atom": 91}, {"atoms": "Ti2–O9", "group": "OH₂", "length_ang": 2.073, "bond_order": 0.4, "charge": -0.7, "hydrogen_bonds_accepted": 0, "angle_from_the_leaving_atom": 82}, {"atoms": "Ti2–O10", "group": "OH₂", "length_ang": 2.099, "bond_order": 0.37, "charge": -0.71, "hydrogen_bonds_accepted": 0, "angle_from_the_leaving_atom": 83}]}, {"point": "saddle 1", "what": "Between the two ends of its descents, Ti2–F6 forms and H14 moves from F6 to O7.", "unstable_mode_per_cm": "101i", "that_mode_mostly_changes": ["Ti2–F6"], "free_energy_at_25_C_kJ_per_mol": {"ωB97M-V": -65.5, "PBE0-D3(BJ)": -42.2, "r²SCAN-D4": -63.9, "LC-ωPBE-D3(BJ)": -53.7, "ωB97M-V in C-PCM": -74.9}, "energy_without_thermal_terms_by_ωB97M-V_kJ_per_mol": -143.5, "centre": "Ti2", "centre's_charge": 1.66, "centre's_neighbours": [{"atoms": "Ti2–N5", "group": "NH₃, which leaves", "length_ang": 2.156, "bond_order": 0.48, "charge": -0.74, "hydrogen_bonds_accepted": 0}, {"atoms": "Ti2–F1", "group": "F", "length_ang": 1.813, "bond_order": 0.81, "charge": -0.48, "hydrogen_bonds_accepted": 0, "angle_from_the_leaving_atom": 79}, {"atoms": "Ti2–F3", "group": "F", "length_ang": 1.81, "bond_order": 0.78, "charge": -0.5, "hydrogen_bonds_accepted": 0, "angle_from_the_leaving_atom": 85}, {"atoms": "Ti2–F4", "group": "F", "length_ang": 1.808, "bond_order": 0.79, "charge": -0.5, "hydrogen_bonds_accepted": 0, "angle_from_the_leaving_atom": 87}, {"atoms": "Ti2–F6", "group": "FH", "length_ang": 2.54, "bond_order": 0.13, "charge": -0.56, "hydrogen_bonds_accepted": 0, "angle_from_the_leaving_atom": 68}, {"atoms": "Ti2–O8", "group": "OH₂", "length_ang": 2.146, "bond_order": 0.35, "charge": -0.67, "hydrogen_bonds_accepted": 0, "angle_from_the_leaving_atom": 152}, {"atoms": "Ti2–O9", "group": "OH₂", "length_ang": 2.143, "bond_order": 0.36, "charge": -0.7, "hydrogen_bonds_accepted": 0, "angle_from_the_leaving_atom": 136}], "other_changing_bonds": [{"atoms": "F6–H14", "length_ang": 1.056, "bond_order": 0.5}, {"atoms": "O7–H14", "length_ang": 1.326, "bond_order": 0.32}], "other_imaginary_modes_counted_as_real_per_cm": ["20i"]}, {"point": "intermediate 1", "what": "an intermediate with the bond whole, and a new group other than water on the metal", "molecules": "TiH₅NOF₄ + H₃O⁺ + 2 H₂O", "free_energy_at_25_C_kJ_per_mol": {"ωB97M-V": -127.2, "PBE0-D3(BJ)": -111.0, "r²SCAN-D4": -125.6, "LC-ωPBE-D3(BJ)": -119.9, "ωB97M-V in C-PCM": -133.2}, "energy_without_thermal_terms_by_ωB97M-V_kJ_per_mol": -206.9, "centre": "Ti2", "centre's_charge": 1.66, "centre's_neighbours": [{"atoms": "Ti2–N5", "group": "NH₃, which leaves", "length_ang": 2.199, "bond_order": 0.38, "charge": -0.79, "hydrogen_bonds_accepted": 0}, {"atoms": "Ti2–F1", "group": "F", "length_ang": 1.871, "bond_order": 0.62, "charge": -0.53, "hydrogen_bonds_accepted": 1, "angle_from_the_leaving_atom": 84}, {"atoms": "Ti2–F3", "group": "F", "length_ang": 1.814, "bond_order": 0.78, "charge": -0.51, "hydrogen_bonds_accepted": 0, "angle_from_the_leaving_atom": 86}, {"atoms": "Ti2–F4", "group": "F", "length_ang": 1.796, "bond_order": 0.84, "charge": -0.47, "hydrogen_bonds_accepted": 0, "angle_from_the_leaving_atom": 87}, {"atoms": "Ti2–F6", "group": "F", "length_ang": 1.841, "bond_order": 0.71, "charge": -0.5, "hydrogen_bonds_accepted": 1, "angle_from_the_leaving_atom": 176}, {"atoms": "Ti2–O10", "group": "OH₂", "length_ang": 2.111, "bond_order": 0.36, "charge": -0.71, "hydrogen_bonds_accepted": 0, "angle_from_the_leaving_atom": 86}]}, {"point": "saddle 2", "what": "Between the two ends of its descents, Ti2–N5 breaks and H19 moves from O7 to N5.", "unstable_mode_per_cm": "168i", "that_mode_mostly_changes": ["Ti2–N5", "N5–H19"], "free_energy_at_25_C_kJ_per_mol": {"ωB97M-V": -64.8, "PBE0-D3(BJ)": -48.6, "r²SCAN-D4": -66.3, "LC-ωPBE-D3(BJ)": -56.9, "ωB97M-V in C-PCM": -60.3}, "energy_without_thermal_terms_by_ωB97M-V_kJ_per_mol": -147.6, "centre": "Ti2", "centre's_charge": 1.68, "centre's_neighbours": [{"atoms": "Ti2–N5", "group": "NH₃, which leaves", "length_ang": 2.761, "bond_order": 0.12, "charge": -0.84, "hydrogen_bonds_accepted": 1}, {"atoms": "Ti2–F1", "group": "F", "length_ang": 1.81, "bond_order": 0.77, "charge": -0.51, "hydrogen_bonds_accepted": 0, "angle_from_the_leaving_atom": 76}, {"atoms": "Ti2–F3", "group": "F", "length_ang": 1.809, "bond_order": 0.77, "charge": -0.51, "hydrogen_bonds_accepted": 0, "angle_from_the_leaving_atom": 78}, {"atoms": "Ti2–F4", "group": "F", "length_ang": 1.811, "bond_order": 0.78, "charge": -0.5, "hydrogen_bonds_accepted": 0, "angle_from_the_leaving_atom": 75}, {"atoms": "Ti2–F6", "group": "F", "length_ang": 1.778, "bond_order": 0.88, "charge": -0.45, "hydrogen_bonds_accepted": 0, "angle_from_the_leaving_atom": 170}, {"atoms": "Ti2–O10", "group": "OH₂", "length_ang": 2.096, "bond_order": 0.37, "charge": -0.7, "hydrogen_bonds_accepted": 0, "angle_from_the_leaving_atom": 99}], "other_changing_bonds": [{"atoms": "N5–H19", "length_ang": 1.785, "bond_order": 0.1}]}, {"point": "the products' complex", "molecules": "TiH₄O₂F₄ + NH₄⁺ + 2 H₂O", "free_energy_at_25_C_kJ_per_mol": {"ωB97M-V": -175.3, "PBE0-D3(BJ)": -156.1, "r²SCAN-D4": -172.7, "LC-ωPBE-D3(BJ)": -167.9, "ωB97M-V in C-PCM": -194.1}, "energy_without_thermal_terms_by_ωB97M-V_kJ_per_mol": -254.1, "centre": "Ti2", "centre's_charge": 1.66, "centre's_neighbours": [{"atoms": "Ti2–N5", "group": "NH₄, which leaves", "length_ang": 4.281, "bond_order": 0, "charge": -0.61, "hydrogen_bonds_accepted": 0}, {"atoms": "Ti2–F1", "group": "F", "length_ang": 1.826, "bond_order": 0.74, "charge": -0.53, "hydrogen_bonds_accepted": 0}, {"atoms": "Ti2–F3", "group": "F", "length_ang": 1.849, "bond_order": 0.67, "charge": -0.54, "hydrogen_bonds_accepted": 1}, {"atoms": "Ti2–F4", "group": "F", "length_ang": 1.803, "bond_order": 0.81, "charge": -0.49, "hydrogen_bonds_accepted": 0}, {"atoms": "Ti2–F6", "group": "F", "length_ang": 1.804, "bond_order": 0.81, "charge": -0.49, "hydrogen_bonds_accepted": 0}, {"atoms": "Ti2–O8", "group": "OH₂", "length_ang": 2.144, "bond_order": 0.33, "charge": -0.72, "hydrogen_bonds_accepted": 0}, {"atoms": "Ti2–O10", "group": "OH₂", "length_ang": 2.134, "bond_order": 0.34, "charge": -0.72, "hydrogen_bonds_accepted": 0}]}], "barrier": {"at_25_C_kJ_per_mol": {"ωB97M-V": 62.4, "PBE0-D3(BJ)": 62.4, "r²SCAN-D4": 59.3, "LC-ωPBE-D3(BJ)": 63.0, "ωB97M-V in C-PCM": 73.0}, "range_over_the_methods_kJ_per_mol": 13.7, "that_range_as_percent_of_ωB97M-V's_barrier": 22, "by_ωB97M-V_it_runs": "from intermediate 1 to saddle 2", "its_parts_by_ωB97M-V_kJ_per_mol": {"energy_in_a_vacuum": 109.6, "the_continuum": -50.3, "zero_point_energy": 1.3, "thermal_enthalpy": -1.6, "minus_T_times_entropy": 3.5}, "the_same_rise_by_the_structures'_B3LYP-D4_kJ_per_mol": 60.2}, "rates": [{"celsius": 25, "barrier_by_ωB97M-V_kJ_per_mol": 62.4, "log10_of_the_rate_per_second_with_1_mol_per_L_of_etchant_with_its_parts_together": {"ωB97M-V": 1.9, "PBE0-D3(BJ)": 1.9, "r²SCAN-D4": 2.4, "LC-ωPBE-D3(BJ)": 1.8, "ωB97M-V in C-PCM": 0.0}}, {"celsius": 80, "barrier_by_ωB97M-V_kJ_per_mol": 63.0, "log10_of_the_rate_per_second_with_1_mol_per_L_of_etchant_with_its_parts_together": {"ωB97M-V": 3.6, "PBE0-D3(BJ)": 3.6, "r²SCAN-D4": 4.0, "LC-ωPBE-D3(BJ)": 3.5, "ωB97M-V in C-PCM": 2.0}}], "net_reaction": {"about": "That bond's reaction with the neutral reagent, between separate molecules in the continuum with no explicit water, each at 1 mol/L but for water, which is pure. Against eight measured equilibria, ωB97M-V's net reactions are 28 kJ/mol (109%) too favourable for the four in which HF replaces a borate's OH, and 6 (47%) off on average for the rest. Against the NBS tables (Wagman et al., J. Phys. Chem. Ref. Data 11, Suppl. 2, 1982), ωB97M-V in SMD hydrates a lone HF 14 kJ/mol (43%) too weakly, and a water 4 kJ/mol (16%) too strongly, which by itself makes the side with HF too high.", "smiles": "F + [NH2][Ti]([F])([F])[F] >> N + [F][Ti]([F])([F])[F]", "free_energy_at_25_C_kJ_per_mol": {"ωB97M-V": -78.9, "PBE0-D3(BJ)": -76.6, "r²SCAN-D4": -86.6, "LC-ωPBE-D3(BJ)": -84.0, "CCSD(T)": -71.7, "ωB97M-V in C-PCM": -74.5}, "energy_without_thermal_terms_by_ωB97M-V_kJ_per_mol": -84.2}, "other_saddles_or_held_points": {"about": "These are the structures' own B3LYP-D4 energies, with no thermal terms, above the reactants' complex. None is on the paths above.", "list": [{"between": ["the reactants' complex", "an intermediate with the bond whole, and a new group other than water on the metal"], "is_a_saddle": true, "energy_kJ_per_mol": 39.4, "changing_bonds_ang": ["Ti–F 2.50"]}]}, "starts_in_the_search": 11012, "series": ["MF₃–NH₂, in which what changes is the element M", "TiF₃–NH₂ with each etchant"], "structures_ang": {"the separate cluster": ["N 1.036 0.097 -0.439", "Ti -0.671 -0.037 0.241", "F -1.174 1.593 0.752", "F -1.703 -0.790 -1.002", "F -0.643 -1.096 1.694", "H 1.429 -0.546 -1.132", "H 1.726 0.779 -0.114"], "the reactants' complex": ["F 0.303 -1.779 2.593", "Ti 1.154 -1.437 1.055", "F 1.376 -3.123 0.460", "F 2.768 -1.108 1.757", "N 0.551 0.648 1.369", "F 0.562 0.468 -2.572", "O -1.007 1.987 -1.609", "O -2.478 0.396 0.028", "O -0.607 -1.464 -0.039", "O 1.983 -0.678 -0.717", "H -0.370 0.728 1.810", "H 1.218 1.111 1.994", "H -2.660 0.723 0.925", "H -0.558 2.670 -1.084", "H -1.582 1.485 -0.975", "H -0.118 1.142 -2.145", "H 2.816 -0.182 -0.664", "H -3.341 0.131 -0.333", "H -0.625 -1.885 -0.914", "H -1.335 -0.773 -0.014", "H 1.429 -0.255 -1.430", "H 0.520 1.194 0.504"], "saddle 1": ["F 1.177 1.727 2.295", "Ti 0.159 0.912 1.036", "F 1.355 0.026 0.007", "F -1.390 1.784 1.369", "N 0.800 2.669 -0.036", "F -0.906 1.061 -1.265", "O -0.460 -0.791 -2.696", "O 0.331 -0.505 2.638", "O -1.200 -0.705 0.673", "O -0.236 -2.725 -0.799", "H 0.489 3.522 0.439", "H 0.428 2.681 -0.989", "H 1.122 -0.463 3.201", "H -0.688 0.252 -1.909", "H 0.368 -0.672 -3.190", "H -1.982 -0.413 0.176", "H -0.785 -3.522 -0.876", "H -0.318 -1.574 -2.104", "H 0.094 -1.440 2.521", "H -0.835 -1.489 0.174", "H 0.654 -3.042 -0.573", "H 1.822 2.706 -0.091"], "intermediate 1": ["F -1.214 0.298 -0.774", "Ti -1.398 -0.417 0.946", "F -1.257 -1.506 2.389", "F -3.125 0.031 1.158", "N -2.120 -2.195 -0.128", "F -0.709 1.086 1.758", "O 0.847 1.764 -1.432", "O 2.368 -0.341 -1.269", "O 1.114 2.894 0.799", "O 0.538 -1.164 0.558", "H -2.726 -2.776 0.458", "H -1.346 -2.788 -0.440", "H 2.457 -0.877 -2.075", "H 0.991 2.300 -0.541", "H 1.537 1.022 -1.443", "H 0.805 3.814 0.833", "H 1.199 -0.885 -0.128", "H 3.268 -0.242 -0.916", "H -0.016 1.283 -1.304", "H 0.459 2.374 1.311", "H 0.988 -1.734 1.200", "H -2.659 -1.942 -0.962"], "saddle 2": ["F -1.493 -0.811 1.742", "Ti 0.083 -1.611 1.354", "F 1.405 -1.877 0.148", "F -0.613 -3.276 1.200", "N -1.293 -1.603 -1.039", "F 0.854 -1.896 2.931", "O -0.274 0.937 -1.459", "O 2.254 1.010 -0.890", "O -1.023 2.313 0.598", "O 0.783 0.364 1.338", "H -2.220 -1.180 -1.143", "H -1.468 -2.531 -0.646", "H 2.714 1.859 -1.001", "H -0.643 1.551 -0.732", "H 0.739 0.982 -1.368", "H -1.962 2.271 0.844", "H 1.475 0.590 0.671", "H 2.831 0.339 -1.292", "H -0.537 0.008 -1.181", "H -0.784 3.255 0.620", "H 0.117 1.090 1.291", "H -0.945 -1.784 -1.986"], "the products' complex": ["F -1.801 -1.297 2.695", "Ti -1.807 -0.077 1.337", "F -1.354 0.832 -0.208", "F -2.030 1.382 2.373", "N 0.820 2.481 -0.873", "F -3.549 -0.275 0.909", "O 1.978 -0.012 -0.306", "O 0.294 0.056 1.740", "O 0.438 -1.648 -1.867", "O -1.329 -1.782 0.146", "H -0.140 2.137 -0.702", "H 1.047 3.227 -0.207", "H 0.969 -0.002 1.001", "H 1.459 1.668 -0.735", "H 2.896 -0.296 -0.177", "H 0.625 -0.493 2.468", "H -0.688 -1.732 -0.617", "H 1.567 -0.648 -0.939", "H 0.765 -2.518 -2.148", "H 0.089 -1.234 -2.674", "H -1.149 -2.611 0.617", "H 0.901 2.842 -1.830"]}, "run_times": ["search by a learned potential (OrbMol-v2) plus a model of solvation, 5 runs (15 to 22 atoms): 225 to 1,196 s each on 16 vCPUs (AMD EPYC, Intel Xeon).", "convergence of saddles, with the descents to their ends, by B3LYP-D4 in C-PCM water, in PySCF, 7 runs (22 atoms): 253 to 979 s each on 8 vCPUs (AMD EPYC, Intel Xeon).", "relaxation of the lowest candidates by B3LYP-D4 in C-PCM water, in PySCF, 3 runs (22 atoms): 298 to 490 s each on 8 vCPUs (AMD EPYC, Intel Xeon).", "vibrations by B3LYP-D4 in C-PCM water, in PySCF, 6 runs (22 atoms): 424 to 583 s each on 16 vCPUs (AMD EPYC, Intel Xeon).", "def2-TZVPD single points in PySCF, in four functionals in SMD water, and in ωB97M-V also in C-PCM and a vacuum, 12 runs (2 to 22 atoms): 11 to 1,331 s each on 4 vCPUs (AMD EPYC).", "search by a learned potential (OrbMol-v2) plus a model of solvation, 4 runs (2 to 7 atoms): 11 to 135 s each on 4 vCPUs (AMD EPYC).", "relaxation of the lowest candidates by B3LYP-D4 in C-PCM water, in PySCF, 9 runs (2 to 15 atoms): 12 to 165 s each on 4 vCPUs (AMD EPYC, Intel Xeon).", "vibrations by B3LYP-D4 in C-PCM water, in PySCF, 5 runs (2 to 15 atoms): 7 to 311 s each on 4 vCPUs (AMD EPYC)."]}